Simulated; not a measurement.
{"material": "amorphous In₁₅Sb₅Se₈₀", "nominal_atomic_percent": {"In": 15.0, "Sb": 5.0, "Se": 80.0}, "how_its_cells_were_made": "A learned potential (a NEP) cooled 6 melts of about 100 atoms (starting temperature 1200 K) at 0.7 to 2.1 K/ps, under 0.3 GPa, and another, PET-MAD, annealed them. VASP, in r²SCAN+rVV10 without spin, then relaxed each glass's atoms and volume at 0 K. The melts were cooled under a load, which was chosen to bring six trial glasses near their measured densities. So fast a quench leaves more disorder than a real glass has, and the composition may really crystallise or unmix.", "cell": "Number 3 of 6. One cell's values scatter about the glass's.", "atoms_in_the_cell": {"In": 15, "Sb": 5, "Se": 80}, "structure": {"method": "A learned potential's quench, last relaxed in r²SCAN+rVV10 by our DFT code.", "cubic_cell_side_angstrom": 14.316, "positions_angstrom": {"In": [[2.86, 12.51, 10.33], [4.59, 11.25, 7.18], [10.19, 3.15, 9.03], [3.03, 4.4, 4.89], [11.99, 0.18, 6.44], [11.32, 7.63, 6.73], [6.97, 4.07, 6.78], [4.58, 12.77, 14.17], [0.73, 14.19, 13.56], [1.68, 10.36, 13.11], [9.88, 8.77, 3.57], [13.87, 13.83, 3.43], [7.53, 0.26, 4.55], [3.06, 12.97, 3.46], [12.41, 10.9, 5.22]], "Sb": [[6.17, 4.43, 3.34], [13.53, 7.63, 3.71], [13.33, 0.1, 10.11], [6.43, 11.03, 3.14], [1.17, 13.1, 6.83]], "Se": [[1.36, 7.85, 9.92], [8.97, 11.38, 2.26], [13.86, 8.62, 6.08], [2.42, 7.18, 7.97], [4.73, 1.83, 8.56], [6.2, 3.55, 9.17], [8.61, 0.77, 2.26], [2.08, 10.97, 8.18], [8.1, 7.22, 12.02], [6.48, 7.52, 2.29], [11.16, 6.4, 4.34], [11.98, 7.23, 9.22], [12.99, 12.28, 7.58], [9.5, 3.11, 6.42], [5.39, 13.52, 2.36], [5.14, 4.91, 11.96], [11.97, 4.28, 11.8], [11.02, 6.11, 12.95], [5.77, 2.7, 0.49], [1.52, 0.33, 9.02], [11.3, 5.45, 0.86], [3.23, 8.15, 3.95], [13.98, 5.23, 11.04], [12.24, 1.94, 0.7], [6.53, 11.19, 13.46], [5.35, 5.78, 5.47], [6.36, 0.12, 8.22], [10.81, 9.64, 11.68], [10.27, 0.08, 11.5], [6.53, 8.6, 11.04], [10.08, 9.87, 6.08], [0.78, 11.71, 4.46], [2.52, 1.21, 0.57], [11.75, 2.54, 2.95], [9.0, 1.95, 11.0], [13.6, 6.13, 1.12], [6.04, 0.91, 11.66], [6.98, 0.89, 13.8], [0.46, 4.38, 2.13], [13.97, 8.75, 13.4], [9.3, 5.59, 9.36], [8.92, 8.55, 13.86], [8.5, 12.1, 0.01], [1.29, 4.42, 12.58], [13.56, 12.82, 0.96], [9.43, 2.9, 2.7], [1.51, 8.39, 2.44], [2.41, 3.52, 7.24], [6.65, 4.61, 13.77], [2.16, 6.29, 13.7], [12.18, 10.3, 13.43], [3.99, 6.89, 12.28], [11.54, 14.04, 0.53], [3.82, 0.12, 12.18], [8.77, 6.22, 7.16], [3.86, 10.43, 11.76], [11.0, 11.25, 9.94], [12.2, 9.66, 2.64], [9.19, 12.66, 10.18], [8.63, 7.07, 1.33], [12.52, 2.08, 8.44], [1.77, 1.01, 2.8], [13.91, 1.66, 12.05], [5.55, 12.54, 9.33], [5.87, 2.27, 5.04], [9.31, 0.72, 6.61], [13.66, 8.91, 9.26], [7.33, 8.44, 4.31], [11.43, 13.19, 4.16], [3.65, 13.67, 6.01], [2.48, 11.65, 0.98], [3.94, 10.31, 4.61], [0.11, 1.01, 5.61], [0.98, 5.36, 7.45], [7.07, 12.15, 5.41], [0.54, 12.3, 11.74], [3.79, 4.42, 2.41], [7.59, 9.48, 9.07], [0.38, 4.99, 4.46], [5.99, 8.99, 7.47]]}}, "density": {"method": "The volume that VASP's r²SCAN+rVV10 gave after the learned potential's quench.", "known_error": "It was about 4% under the measured density in 32 chalcogenide glasses and films.", "g_per_cm3": 4.9}, "thermal_conductivity": {"method": "Calculated by the harmonic theory of Allen and Feldman, in r²SCAN+rVV10 without spin, by our plane-wave PAW DFT code. That relaxed the cell's atoms again at its volume, to 0.003 eV/Å, and found its force constants by perturbation theory, at 300 eV and Γ. They were interpolated to 4×4×4 wavevectors. The long-ranged forces of the Born charges are left out in this cell, where the filled and empty levels at that k-point, which may be a defect's, lie within 0.5 eV, and the levels there are smeared by 0.05 eV. A mode's diffusivity sums its couplings to the others by the heat flux, and we gave that sum's delta function a Gaussian's standard deviation of 0.36 meV, which is four spacings of the lower half of the modes. The modes have Bose–Einstein statistics, and the structure is frozen at every temperature. Anharmonicity, the long free paths of sound waves, any electrons' heat and a film's interfaces are left out.", "known_error": "It usually reads low, and it failed its check on changes. For about 35 chalcogenide glasses and films at room temperature, it gave a median of about 0.75 of the measured value, and 0.6 to 1.15 for eight in ten. Most bulk selenides read about 0.7, as did Ge₂Sb₂Te₅, the best-measured film, while one laboratory's films and two Te-rich glasses mostly read high. It followed the changes among bulk Ge–Ga–Se glasses, but among like tellurides it did worse than assuming none. Other temperatures are unchecked, and many such glasses soften or crystallise below 600 K.", "at_300_k_w_per_m_k": 0.159, "along_x_y_and_z_at_300_k_w_per_m_k": [0.176, 0.127, 0.175], "by_temperature_w_per_m_k": {"100 K": 0.146, "150 K": 0.154, "200 K": 0.157, "250 K": 0.158, "300 K": 0.159, "400 K": 0.16, "500 K": 0.16, "600 K": 0.161}}, "notes_on_the_results": {"remarks": ["3 of the 6 melts showed Bragg peaks at first, and ended amorphous only when cooled again, faster."]}, "run_times": ["r²SCAN+rVV10 relaxation, perturbation theory and Allen–Feldman sums in our DFT code (100 atoms): 1,033 s on 16 vCPUs (AMD EPYC)."]}